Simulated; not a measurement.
{"series": "Interstitial Li at the dislocations of ZnO", "what_changes": "the dislocation", "about": "These values are gathered from the members' own records, and the series may have further members that aren't given here. A pair of members is compared in the methods that have both. The methods disagree on it if two put it in opposite orders, each by more than any stated margin, and it's otherwise too close to tell if one is within that margin. Signs are counted likewise. A percentage is null where the mean size is within the margin. Agreement between methods doesn't show that they're right.", "quantities": [{"quantity": "the binding energy at the best place found, with the Fermi level at mid-gap unless a note says otherwise, in eV (positive for attraction)", "methods_and_checks": ["Plane-wave PAW DFT, on periodic arrays of dislocations 1 to 4 nm apart. r²SCAN relaxed the structures, and the other methods are single points. This kind of calculation missed its small check against measurements. In Si, r²SCAN binds neutral O 44% and neutral B 90% more strongly than measured, and neutral Au 53% more weakly, though measurements average over sites. A weaker check of sites, mostly against images of nitride alloys, passed with 9 of 10: in eight cases in GaN, AlN and diamond (four from one experiment) r²SCAN puts the solute on the observed side of the core, as its size alone would, and in GaN it picks the dislocation that gathers more Al, but not the one that gathers more Mg. Binding energies in other hosts, and the charge levels, are unchecked."], "members": [{"member": "perfect basal screw dislocation (shuffle set)", "note": "Its charge is +1 at the core and +1 in the perfect crystal.", "r²SCAN": 0.12, "HSE06": 0.14, "dielectric-dependent r²SCAN hybrid": 0.14}, {"member": "threading edge (a-type) dislocation (8 ring)", "note": "Its charge is +1 at the core and +1 in the perfect crystal. Its record lists doubts.", "r²SCAN": 0.69, "HSE06": 0.77, "dielectric-dependent r²SCAN hybrid": 0.95}, {"member": "threading screw (c-type) dislocation", "note": "Its charge is +1 at the core and +1 in the perfect crystal.", "r²SCAN": 1.34, "HSE06": 1.37, "dielectric-dependent r²SCAN hybrid": 1.48}, {"member": "threading mixed (a+c) dislocation", "note": "Its charge is +1 at the core and +1 in the perfect crystal. Its record lists doubts.", "r²SCAN": 0.67, "HSE06": 0.68, "dielectric-dependent r²SCAN hybrid": 0.72}], "agreement": {"margin": 0.03, "all methods": {"on_each_member's_sign": {"agree": 4, "disagree": 0}, "on_each_pair's_order": {"agree": 5, "disagree": 0, "too_close_to_tell": 1}}, "HSE06 against r²SCAN": {"on_each_member's_sign": {"agree": 4, "disagree": 0}, "on_each_pair's_order": {"agree": 5, "disagree": 0, "too_close_to_tell": 1}, "mean_difference": 0.035, "mean_absolute_difference_as_percent_of_the_mean_size": 5.0, "mean_absolute_difference_in_changes_between_members_as_percent_of_their_mean_size": 6.0}, "dielectric-dependent r²SCAN hybrid against r²SCAN": {"on_each_member's_sign": {"agree": 4, "disagree": 0}, "on_each_pair's_order": {"agree": 5, "disagree": 0, "too_close_to_tell": 1}, "mean_difference": 0.117, "mean_absolute_difference_as_percent_of_the_mean_size": 16.7, "mean_absolute_difference_in_changes_between_members_as_percent_of_their_mean_size": 22.0}}}]}